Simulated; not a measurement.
{"formula": "DyMnO3", "space_group": "P6_3cm", "property": "magnetic ordering temperature, exchange couplings and magnons", "method": {"name": "r²SCAN+U (U = 1.7 eV on Mn) fit to collinear orders' energies, with a classical Monte Carlo", "program": "Our DFT code and UppASD 6.0.2", "known_error": "On oxides and fluorides with a U it was mostly too low, and came within a quarter of the measured ordering temperature for 7 of 9 in our first test but only 1 of 11 in a second, where it gave 0.1 to 2 times the measured one, and it was far too high for a ferromagnetic iodide."}, "notes": ["These values belong to the calculated collinear order, which may well not be the real one, and another order would have others.", "The couplings are from the energies of collinear orders, with the relaxed crystal held. 15 runs were made, in cells of up to 60 atoms. The k-meshes have 16 to 32 points.", "The model leaves out anisotropy, which can hold a collinear order against a small gain.", "The Curie–Weiss temperature is much rougher than an ordering temperature, and can have the wrong sign where couplings compete.", "A coupling's neighbours are the number of such pairs that an atom of its first site has, on average.", "With the same couplings, quantum spins S would have mean-field and Curie–Weiss temperatures (S + 1)/S times as large as these classical ones.", "With a U the couplings and magnons may still be too strong. Classical spins order too low, which can hide that in the temperature.", "The remaining notes are on the crystal's structure and ground state.", "Dy is calculated as trivalent, with its 4f electrons held in the core, so their moment and levels are left out. Its PAW file is pslibrary's, regenerated with an added f projector that was set by agreement with VASP.", "In our tests on oxides, the gap in r²SCAN with a U missed measured ones by 0.5 eV on average, and was about as often too wide as too narrow.", "r²SCAN+U can choose the wrong magnetic order, or give one to a crystal that really has none."], "caution": "Some of these results are doubtful; see the notes after them.", "structure": {"cell": {"a": 6.133, "c": 11.438}, "sites": [["Dy", "2a", 0, 0, 0], ["Dy", "4b", "1/3", "2/3", 0.0454], ["Mn", "6c", 0.3337, 0, 0.276], ["O", "2a", 0, 0, 0.2995], ["O", "4b", "1/3", "2/3", 0.2559], ["O", "6c", 0.3058, 0, 0.1127], ["O", "6c", 0.3602, 0, 0.439]], "relaxed_in": "r²SCAN+U (U = 1.7 eV on Mn)", "starting_structure": "a calculated one from the Materials Project"}, "values": {"curie_temperature_without_4f_moments_K": null, "mean_field_temperature_without_4f_moments_K": null, "curie_weiss_temperature_without_4f_moments_K": -97, "model_keeps_the_order": false, "magnon_bandwidth_meV": null, "mean_spins_with_what_they_induce_μB": {"Mn": 4.0}, "chief_couplings": [{"pair": "Mn–Mn", "distance_Å": 3.54, "neighbours": 4, "spins": "67% opposed", "J_meV": -5.41}, {"pair": "Mn–Mn", "distance_Å": 3.54, "neighbours": 2, "spins": "67% opposed", "J_meV": -5.25}, {"pair": "Mn–Mn", "distance_Å": 6.07, "neighbours": 2, "spins": "parallel", "J_meV": 0.35}, {"pair": "Mn–Mn", "distance_Å": 6.13, "neighbours": 4, "spins": "parallel", "J_meV": 1.18}, {"pair": "Mn–Mn", "distance_Å": 7.08, "neighbours": 2, "spins": "67% opposed", "J_meV": 0.89}]}, "measured": ["The measured Néel temperature of its Mn atoms is 68 K (quoted by Helton et al., arXiv:1106.3966, 2011)."], "ground_state": {"method": "r²SCAN+U", "program": "our DFT code", "energy_above_hull_meV_per_atom": 0, "magnetic_order_without_4f_moments": "ferrimagnetic", "kind_of_order_is_decided_in_this_method": false}, "notes_on_the_results": {"notes": ["They are fitted to E = −Σ J e·e over pairs of unit vectors, so a positive J favours parallel spins. There are 9 couplings, out to 7.1 Å, which take in those of longer bonds. Of the couplings, 4 are too small to tell from none, and taken as none. The fit has no separate term for one bond within that reach, at 7.08 Å, so its coupling is either missing or taken in by others. The fit misses the energies by 0.38 meV per spin, where those energies span 21 meV per spin. With only 7 of the couplings it misses by 0.74, so the others may be standing in for something else, and the results are rough. The 4f spins of Dy are left out, since those electrons are held in the core. So these results are for the other spins alone. In the real crystal the 4f spins couple to those, which can change the order, its temperature and its magnons, most where the other spins' own couplings are weak.", "All of one atom's couplings add up to: Mn +15.5 meV. In such a sum each counts as positive where it favours this order. In the model, parallel spins lie 20 meV per spin above this order, with the structure held.", "Cooled in UppASD, the model ends in a spiral or canted state, 2.5 meV per spin below this order. That gain is 24.6% of the cooled state's energy. In that state the Mn–Mn pairs at 3.54 Å that are parallel in this order have a mean cosine of −0.50, and the Mn–Mn pairs at 3.54 Å that are opposed in this order have a mean cosine of −0.50.", "In a classical Monte Carlo (UppASD) the cooled state orders at 37 K, against 80 K in mean field. Since that state isn't the collinear order that was calculated, neither of its temperatures is given as a value. In one direction its order has next to no stiffness, since its layers or chains are hardly coupled or since couplings cancel, and a lone layer or chain of such spins never quite orders. So the Monte Carlo's figure is only an estimate: the temperature at which the order spreads across the finite sample that was simulated, or across one of its layers. Whether and where the real crystal orders would depend on its anisotropy and on quantum fluctuations, which are left out. In a ferrimagnet the Curie–Weiss temperature describes only the susceptibility far above the transition, and says little about the transition itself.", "The remaining notes are on the crystal's structure and ground state.", "The magnetic order is undecided, since the lowest states are too close to rank with confidence.", "The gap depends on the order: in r²SCAN+U and on the same k-points, another state, with opposed spins and no net moment, has a gap that is 0.06 eV wider."]}, "run_times": {"this_property": ["Our DFT code, r²SCAN+U single point, 3 runs (30 atoms, 32 k-points, spin-polarised): 33 to 55 s each on 4 vCPUs (AMD EPYC), summing to 2.0 min.", "Our DFT code, r²SCAN+U single point, 12 runs (spin-polarised): from 21 s (30 atoms, 32 k-points) to 69 s (60 atoms, 16 k-points) on 16 vCPUs, summing to 9.5 min.", "UppASD, classical Heisenberg Monte Carlo temperature scan with the model's ground state (6 spins and 42 couplings per cell, supercells of some thousands of spins): 61 s on 16 vCPUs (AMD EPYC).", "Together these used 2.9 vCPU-hours."]}}